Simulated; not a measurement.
{"formula": "Ca8In2Ga", "space_group": "C2/m", "property": "magnetic moments under pressure", "method": {"name": "r²SCAN, from cells of slightly less and more volume with the shape and atoms relaxed, at 0 K", "program": "dft", "known_error": "In our tests of r²SCAN on three strongly magnetic metals, the net moment's fall with pressure was within 12% of the measured one in two of them, but three times too small in YFe₂, and in 29 crystals whose d ln m/d ln V was 1 or more, another meta-GGA found no magnetic order in half, and typically differed by a factor of two in the rest."}, "caution": "The crystal's structure or ground state is in some doubt; see the notes after the results.", "values": {"log_moment_slope_with_log_volume": 1.09, "hydrostatic_bulk_modulus_GPa": 27.2}, "structure": {"cell": {"a": 18.834, "b": 5.45, "c": 7.46, "beta": 110.54}, "sites": [["Ca", "4i", 0.0974, 0, 0.4345], ["Ca", "4i", 0.1602, 0, 0.9511], ["Ca", "4i", 0.2968, 0, 0.7067], ["Ca", "4i", 0.4774, 0, 0.2119], ["In", "4i", 0.322, 0, 0.3048], ["Ga", "2a", 0, 0, 0]], "relaxed_in": "r²SCAN", "starting_structure": "a calculated one from the Alexandria database"}, "ground_state": {"method": "r²SCAN", "program": "dft", "energy_above_hull_meV_per_atom": 3, "magnetic_order": "ferromagnetic", "kind_of_order_is_decided_in_this_method": false}, "notes_on_the_results": {"notes": ["With 2% less and more volume (steps of 0.02 in ln V), and the shape and atoms relaxed, in the same magnetic order, the pressure changes by +0.57 and −0.52 GPa, which is a bulk modulus of 27.2 GPa. Each 1% of volume changes a by 0.42%, b by 0.24% and c by 0.30%, and the angles too.", "The integral of the spin density's size, which is 0.15 μB per atom, changes by −2.00% when squeezed and by +2.35% when stretched, so d ln m/d ln V is 1.09. The net moment changes by +0.003 and −0.002 μB per formula unit.", "The remaining notes are on the crystal's structure and ground state.", "The magnetic order is undecided, since no order with opposed spins was tried. DFT often gives a metal weak moments that the real one lacks, so this one's may not be real."]}, "run_times": {"this_property": ["r²SCAN relaxation in a fixed cell, 7 runs (11 atoms, 243 k-points, spin-polarised): from 40 s (1 step) to 2.3 min (3 steps) on 16 vCPUs, summing to 9.1 min."]}}